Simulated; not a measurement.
{"formula": "Rb2CuICl3", "space_group": "Aea2", "property": "altermagnetism and spin splitting", "method": {"name": "r²SCAN+U+rVV10 (U = 3 eV on Cu)", "program": "dft", "known_error": "Its classing of a given order agreed with a second analysis for all 137 antiferromagnets in our tests, so it is as sure as the calculated order and structure."}, "notes": ["The values leave out spin–orbit coupling.", "The remaining notes are on the crystal's structure and ground state.", "In our tests on five chlorides and bromides, the gap in r²SCAN with a U was up to 1.5 eV too narrow.", "r²SCAN+U+rVV10 can choose the wrong magnetic order, or give one to a crystal that really has none."], "structure": {"cell": {"a": 7.225, "b": 7.225, "c": 16.438}, "sites": [["Rb", "4a", 0, 0, 0], ["Rb", "4a", 0, 0, 0.2617], ["Cu", "4a", 0, 0, 0.6195], ["I", "4a", 0, 0, 0.7869], ["Cl", "4a", 0, 0, 0.477], ["Cl", "8b", 0.2213, 0.2213, 0.6249]], "relaxed_in": "r²SCAN+U+rVV10 (U = 3 eV on Cu)", "starting_structure": "a calculated one, made by putting other elements into a structure from the Materials Project or the Crystallography Open Database and relaxing it with the learned potential PET-OMat"}, "values": {"is_altermagnet": false, "largest_spin_moment_within_a_sphere_μB": 0.53, "best_other_order_less_best_altermagnet_meV_per_magnetic_atom": -12}, "ground_state": {"method": "r²SCAN+U+rVV10", "program": "dft", "energy_above_hull_meV_per_atom": 24, "magnetic_order": "antiferromagnetic"}, "notes_on_the_results": {"notes": ["In the calculated order, spins are parallel out to 7.23 Å, and opposed in all of the Cu–Cu pairs at 8.98 Å and in none at 10.22 Å. The real crystal's pattern can be another.", "It isn't an altermagnet, since a translation takes one spin's atoms to the other's, which makes the two spins' bands the same at every k-point. Of the orders that were searched, the best altermagnet lies 12 meV per Cu higher. That compares the best order of each sort on the structure and k-points of the search's rougher runs, and so leaves out what each gains by relaxing."]}}